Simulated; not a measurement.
{"formula": "Sr2Ir5Zn12", "space_group": "R-3m", "property": "plasma frequency and Fermi velocity", "method": {"name": "r²SCAN", "program": "The DFT code and BoltzTraP2 26.3.1", "known_error": "In our tests on 28 metals, its plasma frequencies missed the measured ones by 13% in the median and were mostly too high, most of all in the magnets Fe and FeSn, at 1.7 and 2.6 times the measured."}, "notes": ["BoltzTraP2 interpolated the bands from 1353 irreducible k-points. The sums over the Fermi surface are at 300 K, without spin–orbit coupling. The plasma frequency is Drude's, unscreened. All electrons are taken to have one mean free path λ, which isn't calculated. Correlations that make electrons heavier are left out.", "These are the figures of the magnetic order that is given, and can change much with that order."], "caution": "The crystal's structure or ground state is in some doubt; see the notes after the results.", "structure": {"cell": {"a": 9.12, "c": 13.099}, "sites": [["Sr", "6c", 0, 0, 0.3379], ["Ir", "6c", 0, 0, 0.096], ["Ir", "9d", 0.5, 0, 0.5], ["Zn", "18f", 0.2843, 0, 0], ["Zn", "18h", 0.1587, 0.8413, 0.1819]], "relaxed_in": "r²SCAN", "starting_structure": "a calculated one from the Alexandria database"}, "values": {"plasma_frequency_eV": 2.34, "rms_fermi_velocity_1e5_m_per_s": 2.47, "resistivity_times_mean_free_path_1e-16_ohm_m2": 23.9, "lowest_plasma_frequency_eV": 2.1, "highest_plasma_frequency_eV": 2.76, "resistivity_times_mean_free_path_along_best_axis_1e-16_ohm_m2": 17.5, "resistivity_times_mean_free_path_along_worst_axis_1e-16_ohm_m2": 29.4, "spin_polarisation_of_current_percent": 2}, "ground_state": {"method": "r²SCAN", "program": "dft", "energy_above_hull_meV_per_atom": 82, "magnetic_order": "ferromagnetic", "kind_of_order_is_decided_in_this_method": false}, "notes_on_the_results": {"notes": ["The plasma frequency is 2.10 eV in the ab plane and 2.76 along c, with a root mean square of 2.34.", "The resistivity times λ is 29.4 × 10⁻¹⁶ Ω m² in the ab plane and 17.5 along c, with a harmonic mean of 23.9.", "The mean plasma frequency is 1.67 eV for the majority spin and 1.64 eV for the minority spin, which add in squares. In these sums the two spins have 0.28 and 0.29 states per eV and atom, with root-mean-square velocities of 2.51 and 2.42 × 10⁵ m/s. With one relaxation time, the current's spin polarisation is 2%, in favour of the majority spin.", "The remaining notes are on the crystal's structure and ground state.", "The magnetic order is undecided, since the lowest states are too close to rank with confidence. DFT often gives a metal weak moments that the real one lacks, so this one's may not be real.", "The moments vanish in a run with spin–orbit coupling, so the magnetic order that is given may exist only without it."]}, "run_times": {"this_property": ["r²SCAN single point with band energies, 11 runs (19 atoms, 400 k-points, spin-polarised): from 19 s (bands at 35 k-points) to 4.5 min (bands at 320 k-points) on 16 vCPUs, summing to 18 min.", "BoltzTraP2, band interpolation and Boltzmann transport, 5 runs (19 atoms, 18 bands): from 5 s (35 irreducible k-points) to 15 s (1,353 irreducible k-points) on 4 vCPUs (Intel Xeon), summing to 38 s.", "Together these used 4.8 vCPU-hours."]}}